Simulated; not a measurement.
{"material": "amorphous Si₂₈Ge₁₉Se₄₀S₁₃", "nominal_atomic_percent": {"Ge": 19.0, "S": 13.0, "Se": 40.0, "Si": 28.0}, "how_its_cells_were_made": "A learned potential (a NEP) cooled 6 melts of about 100 atoms (starting temperature 1200 K) at 0.7 K/ps, under 0.3 GPa, and another, PET-MAD, annealed them. VASP, in r²SCAN+rVV10 without spin, then relaxed each glass's atoms and volume at 0 K. The melts were cooled under a load, which was chosen to bring six trial glasses near their measured densities. So fast a quench leaves more disorder than a real glass has, and the composition may really crystallise or unmix.", "cell": "Number 2 of 6. One cell's values scatter about the glass's.", "atoms_in_the_cell": {"Ge": 19, "S": 13, "Se": 40, "Si": 28}, "structure": {"method": "A learned potential's quench, last relaxed in r²SCAN+rVV10 by our DFT code.", "cubic_cell_side_angstrom": 13.876, "positions_angstrom": {"Ge": [[3.08, 4.47, 4.7], [7.11, 4.44, 2.65], [9.58, 3.62, 2.36], [1.47, 13.1, 5.92], [8.27, 6.23, 9.83], [3.81, 0.29, 5.82], [1.21, 6.72, 0.42], [2.47, 7.59, 6.84], [9.88, 13.39, 13.75], [2.18, 9.4, 8.69], [13.24, 3.84, 5.25], [4.83, 6.33, 4.36], [11.91, 13.41, 1.33], [3.61, 6.6, 1.18], [1.5, 3.01, 6.29], [4.25, 2.28, 4.4], [4.99, 6.89, 6.76], [11.62, 2.06, 13.17], [3.89, 1.05, 2.28]], "S": [[11.51, 9.57, 2.03], [4.26, 8.0, 13.36], [8.48, 12.17, 1.22], [13.46, 3.75, 13.16], [6.55, 2.81, 4.54], [1.72, 6.16, 11.87], [0.17, 9.12, 9.83], [12.45, 6.52, 11.17], [11.02, 1.97, 8.7], [8.72, 1.43, 2.47], [3.5, 1.79, 9.08], [11.52, 2.33, 5.15], [6.86, 1.75, 7.79]], "Se": [[3.73, 8.01, 3.05], [7.42, 13.08, 5.14], [2.12, 6.12, 8.77], [0.48, 8.87, 13.46], [10.48, 6.68, 4.17], [8.42, 4.82, 6.82], [12.31, 1.84, 1.64], [3.13, 13.17, 11.65], [8.78, 13.28, 10.09], [13.77, 12.36, 0.22], [11.59, 12.73, 3.58], [3.06, 2.75, 12.54], [12.2, 12.82, 10.66], [6.34, 1.48, 11.28], [7.1, 6.56, 3.61], [0.86, 10.57, 3.44], [7.73, 8.56, 0.65], [11.26, 6.45, 0.63], [0.14, 7.15, 3.2], [12.72, 5.57, 6.85], [1.96, 4.05, 2.46], [6.47, 5.16, 13.09], [0.19, 3.35, 9.86], [1.62, 0.45, 2.9], [3.34, 11.37, 1.18], [3.83, 9.83, 10.39], [6.93, 8.29, 11.1], [8.65, 9.86, 4.0], [11.03, 12.98, 6.97], [8.22, 10.46, 7.73], [9.58, 3.53, 13.59], [0.31, 0.99, 7.41], [10.06, 10.08, 11.95], [1.76, 11.85, 8.36], [4.69, 4.52, 7.4], [5.55, 12.59, 8.77], [12.15, 9.69, 5.67], [6.34, 11.49, 12.4], [10.2, 7.55, 8.99], [5.17, 10.38, 5.38]], "Si": [[6.57, 3.53, 6.62], [4.89, 12.73, 2.22], [13.2, 5.27, 0.82], [7.41, 10.87, 5.64], [4.5, 2.44, 0.42], [7.29, 6.76, 7.59], [0.65, 4.63, 7.92], [10.18, 12.34, 11.62], [13.84, 4.96, 11.38], [11.94, 1.2, 6.9], [1.38, 12.24, 1.96], [6.27, 7.42, 13.14], [7.89, 9.8, 12.62], [5.23, 12.57, 4.61], [4.95, 0.74, 7.86], [6.4, 1.15, 13.54], [12.46, 10.64, 3.63], [13.77, 4.8, 3.03], [4.07, 1.3, 11.08], [5.2, 4.62, 1.09], [11.83, 7.54, 2.56], [0.29, 7.82, 11.46], [3.6, 11.98, 9.76], [10.76, 13.76, 9.11], [6.55, 12.75, 0.47], [8.61, 1.53, 0.38], [8.96, 8.33, 7.27], [10.11, 8.67, 5.27]]}}, "density": {"method": "The volume that VASP's r²SCAN+rVV10 gave after the learned potential's quench.", "known_error": "It was about 4% under the measured density in 32 chalcogenide glasses and films.", "g_per_cm3": 3.57}, "thermal_conductivity": {"method": "Calculated by the harmonic theory of Allen and Feldman, in r²SCAN+rVV10 without spin, by our plane-wave PAW DFT code. That relaxed the cell's atoms again at its volume, to 0.003 eV/Å, and found its force constants by perturbation theory, at 300 eV and Γ. They were interpolated to 4×4×4 wavevectors, with the long-ranged forces of the Born charges. A mode's diffusivity sums its couplings to the others by the heat flux, and we gave that sum's delta function a Gaussian's standard deviation of 0.58 meV, which is four spacings of the lower half of the modes. The modes have Bose–Einstein statistics, and the structure is frozen at every temperature. Anharmonicity, the long free paths of sound waves, any electrons' heat and a film's interfaces are left out.", "known_error": "It usually reads low, and it failed its check on changes. For about 35 chalcogenide glasses and films at room temperature, it gave a median of about 0.75 of the measured value, and 0.6 to 1.15 for eight in ten. Most bulk selenides read about 0.7, as did Ge₂Sb₂Te₅, the best-measured film, while one laboratory's films and two Te-rich glasses mostly read high. It followed the changes among bulk Ge–Ga–Se glasses, but among like tellurides it did worse than assuming none. Other temperatures are unchecked, and many such glasses soften or crystallise below 600 K.", "at_300_k_w_per_m_k": 0.193, "along_x_y_and_z_at_300_k_w_per_m_k": [0.165, 0.206, 0.208], "by_temperature_w_per_m_k": {"100 K": 0.16, "150 K": 0.177, "200 K": 0.185, "250 K": 0.19, "300 K": 0.193, "400 K": 0.196, "500 K": 0.198, "600 K": 0.199}}, "dielectric_response": {"method": "Perturbation theory in r²SCAN+rVV10 by our DFT code, on one shifted k-point, with the ions' part from the harmonic modes at Γ. One soft mode can dominate that part in a cell.", "known_error": "These weren't checked against measurements, and defect levels in a quenched cell's gap can inflate them. In 99 chalcogenide cells the electronic constant was a median 6% above that of a method in VASP, and the static one 9%.", "electronic_dielectric_constant": 6.76, "static_dielectric_constant": 9.86, "mean_born_charges_e": {"Ge": 1.28, "S": -1.68, "Se": -1.4, "Si": 1.91}}, "run_times": ["r²SCAN+rVV10 relaxation, perturbation theory with a field and Allen–Feldman sums in our DFT code (100 atoms): 569 s on 16 vCPUs (AMD EPYC)."]}